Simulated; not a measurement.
{"formula": "CrN", "space_group": "Pmmn", "property": "the elastic constants, and the bulk, shear and Young's moduli", "method": {"name": "small strains, starting from the crystal as relaxed in optB88-vdW", "program": "VASP 6.6.1", "run_in": "optB88-vdW", "as_run": ["VASP strained the relaxed crystal, in optB88-vdW."], "by_quantity": ["elastic constant C₁₁, elastic constant C₁₂, elastic constant C₁₃, elastic constant C₃₃, elastic constant C₄₄, elastic constant C₆₆: optB88-vdW; in the listed cell's axes, as a mean over any domains of the calculated Pmmn structure"], "in_general": "The cell is strained slightly along each independent direction, its atoms are relaxed, and the elastic constants are read from the stresses, in the ground state's own method and magnetic order. The moduli are Hill's means for a dense polycrystal at 0 K. They say how a perfect crystal gives at first, and nothing of when it yields or breaks. Our DFT code, VASP or ABINIT gives the forces and stresses, and our own scripts fit the constants to them. Outside our DFT code they also relax the atoms, and they correct VASP's stress for its cutoff."}, "notes": ["VASP strained the relaxed crystal, in optB88-vdW."], "structure": {"origin_choice": 2, "cell": {"a": 2.993, "b": 4.092, "c": 2.858}, "sites": [["Cr", "2a", 0.25, 0.25, 0.2067], ["N", "2b", 0.25, 0.75, 0.2838]], "relaxed_in": "optB88-vdW", "starting_structure": "a measured one from the Crystallography Open Database"}, "values": {"bulk_modulus_in_GPa": 255, "shear_modulus_in_GPa": 155, "Young's_modulus_in_GPa": 388}, "notes_on_the_results": {"notes": ["Elastic constants in GPa (atoms relaxed under strains of about 2%, x along a and y in the plane of a and b): C₁₁ = 535, C₁₂ = 103, C₁₃ = 200, C₂₂ = 518, C₂₃ = 98.9, C₃₃ = 445, C₄₄ = 98.4, C₅₅ = 229, C₆₆ = 126.", "A polycrystal, by Hill's mean: bulk modulus 255 GPa, shear modulus 155 GPa, Young's modulus 388 GPa, Poisson's ratio 0.25."]}, "run_times": {"this_calculation": ["The learned potential PET-OMat, finite-difference Hessian to precondition DFT's relaxation, 7 runs (8 atoms): 8 to 9 s each on 4 vCPUs (AMD EPYC), summing to 60 s.", "VASP, optB88-vdW relaxation in a fixed cell for the elastic constants, 7 runs (8 atoms, 4,692 k-points, spin-polarised): from 46 min (4 steps) to 5.1 h (6 steps) on 16 vCPUs, summing to 24 h.", "Together these used 380 vCPU-hours."]}}